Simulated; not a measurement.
{"film": "amorphous Ga–Zn oxide (Ga:Zn = 1:2)", "defect": "one added H", "method": "Plane-wave PAW DFT in VASP 6.6.1, with the potentials In_d, Ga_d_GW, Zn, O and H, at 450 eV, in a periodic amorphous cell of about 72 metal atoms, made self-consistent at the one k-point (¼, ¼, ¼). Each run begins with a rough one in PBEsol, which in a charged cell gives a BRMIX warning, as it starts from neutral atoms. Every run is a single point at a structure that r²SCAN relaxed in our DFT code, in a cell that a learned potential had quenched. A defect's structure is a minimum from a search about one site. It needn't be the lowest there, nor its charge the stable one. The cell has one defect for about 100 O, and a uniform background cancels any charge. Its O are matched to the perfect film's by the least movement, which also names any vacant site, and a distance from the defect is from the nearest of that site and its H. r²SCAN and LAK are meta-GGAs, and HSE06 is a screened hybrid. A quadrupole coupling, as NMR sees it, is C_Q = eQV_zz/h, where V_zz is the largest principal value in size of the electric field gradient at the nucleus, with the atoms at rest and no spin. η is that tensor's asymmetry, from 0 to 1, and near 1 the sign of C_Q means little. Q is 2.85783 for ²H, −25.58 for ¹⁷O, 772 for ¹¹⁵In, 107 for ⁷¹Ga and 122 for ⁶⁷Zn, in mb (Pyykkö, Mol. Phys. 116, 1328, 2018), the last good to 8%. The cores are frozen, so their polarisation is left out. The atoms described are any H, any hydroxyl's O, the nearest metal to any H on metal and, where electrons are trapped, the nearby metal or pair of metals whose spheres gain most s electrons in r²SCAN. Beside an H, those must also match the metals that hold the electrons in our DFT code. If that leaves no O or no metal, the most changed one is added, which is that within 4 Å whose 1s level the defect moves most, up or down. In, Ga and Zn count as bonded to O within 2.65, 2.35 and 2.5 Å, and to H within 2.45, 2.2 and 2.25, and H to O within 1.3.", "film's_making": "The film is modelled by 7 cubic, periodic and stoichiometric cells of 156 atoms, with no surface and no hydrogen of their own. A learned potential cooled each from a melt, at 30 K/ps from 1,900 to 700 K, at no pressure. Most compositions were cooled more slowly, but those like this one then tend to crystallise. 1 more of this film's cells was dropped for beginning to crystallise. r²SCAN relaxed the cells to zero pressure, though a cube keeps a shear stress of about 1 GPa, and aged them: it put a vacancy (neutral, and +2) or a proton at each O, or a hydride beside each metal atom, relaxed, undid that and relaxed again, and kept any form that was over 0.04 eV lower with no O–O or metal–metal bond. A wider search can still find lower ones. A sputtered or ALD film isn't made so, and its structure may differ.", "known_errors": "Against PySCF's r²SCAN with all electrons in 11 small molecules, the gradients at In, Ga and Zn were on average 10 to 12% too small with the usual potentials, and 2 to 4% with semicore ones, which free the next s and p shells. With either they were about 4% too small at O, and 3% too large at H. In four cells of amorphous InGaZnO₄, semicore potentials raised In's by 10%, Ga's by 9% and Zn's by 4%. No value here is corrected for that. In five defects' cells with the usual potentials, a cutoff of 600 eV or four k-points moved an element's in r²SCAN by under 1% on average. No larger cell was tried, and no second code has repeated a film.", "lab_check": "Against seven measured couplings of Zn, Ga and O in crystalline oxides and hydroxides, r²SCAN's median miss was 20%, which misses our bar of 15%, LAK's 20% and HSE06's 18%. r²SCAN's were 20 to 26% too small at three Ga, 43% at the one Zn, and up to 17% too large at three O. With semicore potentials, which we tried afterwards, its median miss was 18%. We found none at In or H, or in a film.", "series": "Quadrupole couplings: added H atoms in amorphous Ga–Zn oxide (Ga:Zn = 1:2)", "cell": {"name": "cell 7, site 122", "atoms_with_no_defect": "Ga24 Zn48 O84", "side_Å": 12.62, "film's_density_g/cm³": 5.14}, "charge": "+1", "hydrogen_is": "a hydroxyl", "atoms_within_4_Å_of_the_defect_or_described_below,_by_their_numbers_in_this_cell,_xyz_in_Å": "H 156: 0.00 0.00 0.00; O 129: 0.25 0.87 0.35; Zn 66: -0.88 0.84 2.05; O 77: -2.12 -0.35 1.10; Zn 47: -0.45 2.25 -0.92; Zn 46: 2.24 0.97 0.85; O 73: 2.80 -0.72 0.11; O 79: -1.20 -2.41 -1.64; Zn 33: -1.54 -2.03 1.87; O 122: -2.36 1.67 -1.34; Zn 67: 2.02 -2.13 1.26; O 137: 0.33 -2.28 2.41; Ga 11: -3.28 0.60 0.01; O 132: 0.89 -1.16 -3.16; O 90: 0.46 2.10 -2.75; Zn 60: 1.64 0.55 -3.10; O 128: 2.34 2.69 -0.02; O 149: 0.00 0.44 3.68; Ga 13: -0.91 -1.64 -3.26; Zn 24: -2.95 -2.29 -0.87; O 103: -2.00 2.39 2.43; O 111: -0.73 3.90 0.08; Zn 28: 0.09 -3.78 -1.25", "nuclei": [{"nucleus": "²H of atom 156", "is": "a hydroxyl's H", "neighbours_(and_how_many_O_each_metal_has)": "nearest O at 0.969 and 2.42 Å; its O has Zn at 2.01 Å (4 O), Zn at 2.04 Å (4 O), Zn at 2.05 Å (4 O)", "C_Q_MHz": {"r²SCAN": 0.293, "LAK": 0.294, "HSE06": 0.295}, "η": {"r²SCAN": 0.04, "LAK": 0.04, "HSE06": 0.04}}, {"nucleus": "¹⁷O of atom 129", "is": "a hydroxyl's O", "neighbours_(and_how_many_O_each_metal_has)": "Zn at 2.01 Å (4 O), Zn at 2.04 Å (4 O), Zn at 2.05 Å (4 O); H at 0.969 Å", "from_the_defect_Å": 0.97, "in_the_perfect_film": "Zn at 1.96 Å (4 O), Zn at 2.00 Å (4 O), Zn at 2.01 Å (4 O), Zn at 2.03 Å (5 O)", "moved_from_there_Å": 0.31, "in_the_perfect_film_in_r²SCAN": {"C_Q_MHz": 5.23, "η": 0.5}, "C_Q_MHz": {"r²SCAN": -6.25, "LAK": -6.58, "HSE06": -6.28}, "η": {"r²SCAN": 0.48, "LAK": 0.45, "HSE06": 0.47}}, {"nucleus": "⁶⁷Zn of atom 60", "is": "the most changed metal within 4 Å", "neighbours": "O at 1.87, 1.98, 1.99 and 2.22 Å; nearest metal Zn at 2.72 Å", "from_the_defect_Å": 3.55, "in_the_perfect_film": "O at 1.96, 2.03, 2.09, 2.19 and 2.42 Å; nearest metal Zn at 2.79 Å", "moved_from_there_Å": 1.48, "in_the_perfect_film_in_r²SCAN": {"C_Q_MHz": -13.9, "η": 0.8}, "C_Q_MHz": {"r²SCAN": 27.8, "LAK": 28.5, "HSE06": 28.4}, "η": {"r²SCAN": 0.69, "LAK": 0.67, "HSE06": 0.7}}], "other_atoms_within_4_Å": {"columns": "the atom (and its neighbours), its distance from the defect in Å, C_Q in MHz in the perfect film in r²SCAN, the same here in r²SCAN, LAK and HSE06, and η here in r²SCAN", "rows": ["Zn 66 (4 O) 2.38 -14.9 20.9 21.4 21.4 0.73", "O 77 (GaZn2) 2.42 -5.25 -5.48 -5.23 -5.67 0.85", "Zn 47 (4 O) 2.47 16.2 -10.9 -11.1 -11.4 0.76", "Zn 46 (4 O) 2.59 25.6 24.3 24.8 24.6 0.41", "O 73 (GaZn2, was GaZn3) 2.89 3.85 5.69 5.26 5.90 0.65", "O 79 (GaZn2) 3.15 4.91 4.68 4.26 4.88 0.30", "Zn 33 (4 O, was 3 O) 3.16 51.0 31.0 31.8 31.8 0.39", "O 122 (Ga2Zn2) 3.19 4.37 3.82 3.68 3.91 0.41", "Zn 67 (4 O) 3.19 20.1 20.9 21.2 21.1 0.45", "O 137 (Zn4) 3.33 3.18 -2.63 2.53 -2.70 0.97", "Ga 11 (4 O) 3.34 -12.4 19.4 19.4 20.2 0.50", "O 132 (Ga2Zn) 3.48 5.25 5.37 4.94 5.60 0.19", "O 90 (GaZn3) 3.49 3.16 3.06 2.90 3.16 0.49", "O 128 (GaZn2) 3.57 -3.61 -3.47 -3.28 -3.62 0.69", "O 149 (Zn3) 3.71 4.36 3.67 3.37 3.81 0.55", "Ga 13 (4 O) 3.77 -14.3 -12.6 -12.7 -13.3 0.78", "Zn 24 (4 O) 3.84 27.1 32.5 33.2 32.8 0.25", "O 103 (GaZn2, was Ga2Zn2) 3.95 -3.05 -2.90 -2.93 -2.99 0.46", "O 111 (GaZn2) 3.97 4.81 4.78 4.52 4.90 0.78", "Zn 28 (4 O) 3.98 17.8 17.9 18.3 18.6 0.50"]}, "run_times": ["r²SCAN ground state, with core levels and field gradients, in VASP, 2 runs (156 to 157 atoms): 342 to 470 s each on 16 vCPUs (AMD EPYC).", "LAK ground state, with core levels and field gradients, in VASP (157 atoms): 382 s on 16 vCPUs (Intel Xeon).", "HSE06 ground state, with core levels and field gradients, in VASP (157 atoms): 2,279 s on 16 vCPUs (AMD EPYC)."]}